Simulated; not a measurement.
{"molecule": "SnCl3(NEtMe)", "what": "The cross section and rate for the ionisation of trichloro(ethylmethylamido)tin by electrons, with its polarisability, in the gas", "formula": "C3H8Cl3NSn", "ligands": {"NEtMe": "ethylmethylamido"}, "about": "Each species is calculated as one molecule in vacuum, in its lowest form found. Molecules are chosen to fill series, and some have never been made.", "series": ["The ions of MCl3(NEtMe), in the gas", "The ions of SnCl3X, in the gas", "The ions of SnClₙ(NEtMe), in the gas", "The ions of SnCl₄₋ₙ(NEtMe)ₙ, in the gas"], "method": {"structure": "The lowest form found of the neutral, a singlet, from starts that the learned potential OrbMol-v2 proposed. It was relaxed in ωB97X-D3(BJ), in PySCF.", "cross_section": "The binary-encounter-Bethe (BEB) model of Kim and Rudd (Phys. Rev. A 50, 3954), a formula with no fitted constant, on the binding and kinetic energies of Hartree–Fock orbitals from PySCF 2.15.1. Those are in def2-TZVP. The level with the largest share (98%) of the orbital that ωB97X-D3(BJ)'s ion lacks is moved to ωB97M-V's vertical ionisation energy, as is any that lies above that, and the others keep Hartree–Fock's energies, which are often too deep. The rates depend strongly on those levels, so they're rougher than the peak. It's the total over all the ions that a collision gives, but leaves out excitation followed by autoionisation. Orbitals of like energies are listed together. Atoms beyond Ne have that basis uncontracted, and SBKJC core potentials, after Huo and Kim (Chem. Phys. Lett. 319, 576). Ionisation from those cores is left out.", "on_G₀W₀'s_levels": "The same sum, on ωB97X-D3(BJ)'s orbitals in that basis, with their binding energies from PySCF's G₀W₀ (density-fitted, by analytic continuation), and with no level moved. Each estimates a band of the photoelectron spectrum, without spin–orbit coupling, though beyond about 20 eV a real band often breaks up into satellites. Levels that DFT puts deeper than 40 eV only keep DFT's energies, and are marked so. A level's make-up is Löwdin's, in the free atoms' orbitals.", "dipole_and_polarisability": "ωB97M-V without its VV10 term, in PySCF, with all electrons in x2c-TZVPPall and diffuse functions. The polarisability is the electronic part alone, from the dipole in small static fields."}, "checks_against_measurements": ["On 13 measured peak cross sections of main-group molecules (etchants, CO2 and halides of Si, Ga, Ge and Sn), BEB on Hartree–Fock's levels is off by a mean of 1.54 Å² (20.6%), and it misses the limits that were set beforehand (20% in values, 50% in their differences, and 85% of those with the right sign). Its mean signed error is -9.8%, and its largest is 3.71 Å². Its differences between related molecules are 38% off, and 10 of the 11 that are clearly not zero have the right sign. On those 13, BEB on G₀W₀'s levels is off by 22.7%, and misses the limits too. On 7 more (alcohols, oxides of nitrogen and C2H2), which are too few to judge, the two are off by 12.5% and 20.6%, or 16.1% and 19.5% with a rough value for SiMe4.", "The rates, and the cross sections away from the peak, aren't checked.", "On 240 measured photoelectron bands up to 20 eV, of 50 small closed-shell molecules with no metal (matched in order), G₀W₀ is off by a mean of 0.24 eV (1.6%) and at most 1.0 eV, which passes the limit of 3% that was set beforehand. On 58 measured first bands of closed shells, many with heavy atoms, G₀W₀ is off by a mean of 0.15 eV (1.3%) and at most 0.5 eV, which passes the limit of 3% that was set beforehand. Radicals' aren't checked.", "On 16 measured polarisabilities (of hydrides, halides, three metallocenes and OsO4), ωB97M-V is off by a mean of 0.31 Å³ (3.6%), which passes the limit of 6% that was set beforehand, as do its trends. It had no case like this one, so this counts as unchecked."], "vertical_ionisation_energy_eV": {"ωB97M-V": 8.9, "PBE0-D3(BJ)": 8.75, "r²SCAN-D4": 8.65, "B2GP-PLYP-D3(BJ)": 8.93}, "Hartree–Fock_orbitals_[binding_eV,kinetic_eV,electrons]": [[10.4, 40.3, 2, "moved to the ionisation energy"], [12.5, 29.4, 2], [12.7, 24.6, 6], [13.1, 22.9, 4], [14.0, 27.2, 4], [14.1, 36.4, 2], [14.5, 21.9, 4], [14.9, 29.2, 2], [16.1, 26.2, 2], [16.7, 24.6, 2], [17.5, 31.4, 2], [17.7, 24.7, 2], [18.7, 23.9, 2], [22.7, 34.1, 2], [24.7, 38.1, 2], [28.1, 36.7, 2], [29.5, 14.6, 4], [30.1, 13.6, 2], [33.1, 44.9, 2], [306.4, 435.9, 6], [423.8, 602.0, 2]], "BEB_cross_section_Å²": {"10 eV": 0.165, "12 eV": 0.473, "15 eV": 2.22, "20 eV": 7.24, "30 eV": 14.5, "50 eV": 20.6, "70 eV": 21.8, "100 eV": 21.2, "200 eV": 16.6, "500 eV": 9.61, "1000 eV": 5.79}, "its_peak": {"eV": 73, "Å²": 21.8}, "BEB_rate_coefficient_for_Maxwellian_electrons_m³_per_s": {"kT = 2 eV": {"value": 3.9e-16, "with_the_methods'_highest_and_lowest_ionisation_energies": [3.9e-16, 4.3e-16]}, "kT = 3 eV": {"value": 3.5e-15, "with_the_methods'_highest_and_lowest_ionisation_energies": [3.5e-15, 3.6e-15]}, "kT = 5 eV": {"value": 2.5e-14, "with_the_methods'_highest_and_lowest_ionisation_energies": [2.5e-14, 2.6e-14]}, "kT = 10 eV": {"value": 1.4e-13, "with_the_methods'_highest_and_lowest_ionisation_energies": [1.4e-13, 1.4e-13]}}, "on_G₀W₀'s_levels": {"G₀W₀_levels_[binding_eV,kinetic_eV,electrons,make-up]": [[9.3, 41.4, 2, "67% N 2p"], [11.9, 24.3, 4, "98% Cl 3p"], [11.9, 27.7, 4, "78% Cl 3p"], [12.3, 23.1, 4, "96% Cl 3p"], [13.1, 28.4, 4, "36% C 2p, 29% H 1s"], [13.2, 36.2, 2, "59% C 2p"], [13.6, 22.5, 4, "71% Cl 3p"], [14.0, 28.8, 2, "43% C 2p, 29% H 1s"], [15.1, 26.6, 2, "56% C 2p, 31% H 1s"], [15.6, 26.2, 2, "40% C 2p, 21% Cl 3p"], [16.2, 31.9, 2, "51% C 2p, 23% N 2p"], [16.4, 24.3, 2, "49% C 2p, 21% H 1s"], [17.2, 24.3, 2, "24% Cl 3p, 21% C 2p"], [20.3, 33.7, 2, "25% H 1s, 22% C 2s"], [22.0, 39.2, 2, "39% C 2s, 32% H 1s"], [24.6, 37.7, 2, "52% C 2s, 25% H 1s"], [24.9, 14.8, 4, "88% Cl 3s"], [25.6, 13.9, 2, "79% Cl 3s"], [28.1, 45.1, 2, "42% N 2s, 26% C 2s"], [280.4, 435.5, 6, "99% C 1s", "DFT's"], [392.7, 601.4, 2, "100% N 1s", "DFT's"]], "BEB_cross_section_Å²": {"10 eV": 0.0948, "12 eV": 0.421, "15 eV": 3.15, "20 eV": 8.96, "30 eV": 17.1, "50 eV": 23.4, "70 eV": 24.5, "100 eV": 23.5, "200 eV": 18.3, "500 eV": 10.5, "1000 eV": 6.3}, "its_peak": {"eV": 70, "Å²": 24.5}, "BEB_rate_coefficient_for_Maxwellian_electrons_m³_per_s": {"kT = 2 eV": 4.7e-16, "kT = 3 eV": 4.3e-15, "kT = 5 eV": 3.1e-14, "kT = 10 eV": 1.7e-13}, "agreement": "Its first level, at 9.28 eV, is 4% above ωB97M-V's vertical ionisation energy. Its peak is 12% above that on Hartree–Fock's levels, and its rate at kT = 3 eV is 25% above theirs."}, "in_ωB97M-V": {"dipole_moment_D": 3.16, "mean_polarisability_Å³": 18.6}, "atoms_in_ωB97X-D3(BJ)_Å": "Sn 0.000 0.000 0.000; Cl -1.268 -1.578 1.067; Cl -1.469 1.487 -0.941; Cl 1.159 1.126 1.641; C 2.169 -2.334 0.183; C 2.382 -1.427 -1.019; N 1.157 -0.744 -1.432; C 1.338 0.078 -2.625; H 1.916 -1.763 1.093; H 1.362 -3.058 -0.006; H 3.091 -2.889 0.412; H 3.192 -0.701 -0.805; H 2.722 -2.032 -1.879; H 2.125 0.847 -2.503; H 1.627 -0.572 -3.469; H 0.400 0.582 -2.897", "run_times": ["ωB97X-D3(BJ) relaxations of a neutral species, with its vibrations, and its single points in four functionals and with spin–orbit coupling, and its ions at that structure, its Hartree–Fock orbitals and its dipole in small fields, in PySCF (16 atoms): 949 s on 8 vCPUs (AMD EPYC).", "ωB97X-D3(BJ) single points of a neutral and its cation, with the neutral's Hartree–Fock orbitals and G0W0 levels, in PySCF (16 atoms): 241 s on 8 vCPUs (AMD EPYC)."]}